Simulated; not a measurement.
{"formula": "Ni3(SeO3)3·H2O", "space_group": "P-1", "property": "magnetic ordering temperature, exchange couplings and magnons", "method": {"name": "r²SCAN+U (U = 2.4 eV on Ni) fit to collinear orders' energies, with a classical Monte Carlo", "program": "The DFT code and UppASD 6.0.2", "known_error": "On oxides and fluorides with a U it was mostly too low, and came within a quarter of the measured ordering temperature for 7 of 9 in our first test but only 1 of 11 in a second, where it gave 0.1 to 2 times the measured one, and it was far too high for a ferromagnetic iodide."}, "notes": ["These values belong to the calculated collinear order, which may well not be the real one, and another order would have others.", "The couplings are from the energies of collinear orders, with the relaxed crystal held. 22 runs were made, in cells of up to 72 atoms. The k-meshes have 12 to 27 points.", "The model leaves out anisotropy, which can hold a collinear order against a small gain.", "The Curie–Weiss temperature is much rougher than an ordering temperature, and can have the wrong sign where couplings compete.", "A coupling's neighbours are the number of such pairs that an atom of its first site has, on average.", "With the same couplings, quantum spins S would have mean-field and Curie–Weiss temperatures (S + 1)/S times as large as these classical ones.", "With a U the couplings and magnons may still be too strong. Classical spins order too low, which can hide that in the temperature.", "An element's sites are numbered as they come in the structure.", "The remaining notes are on the crystal's structure and ground state.", "In our tests on oxides of divalent Mn or Ni, the gap in r²SCAN with a U was mostly too narrow, by up to 1.8 eV.", "r²SCAN+U can choose the wrong magnetic order, or give one to a crystal that really has none."], "caution": "Some of these results are doubtful; see the notes after them.", "structure": {"cell": {"a": 8, "b": 8.17, "c": 8.43, "alpha": 69.49, "beta": 62.62, "gamma": 67.87}, "sites": [["Ni", "1a", 0, 0, 0], ["Ni", "1h", 0.5, 0.5, 0.5], ["Ni", "2i", 0.1523, 0.5374, 0.3008], ["Ni", "2i", 0.2103, 0.3669, 0.8898], ["H", "2i", 0.4406, 0.3132, 0.0919], ["H", "2i", 0.4633, 0.6217, 0.8189], ["Se", "2i", 0.0676, 0.7368, 0.7363], ["Se", "2i", 0.2981, 0.1702, 0.5605], ["Se", "2i", 0.3246, 0.8297, 0.2027], ["O", "2i", 0.0373, 0.4462, 0.1701], ["O", "2i", 0.0503, 0.1914, 0.0623], ["O", "2i", 0.096, 0.3276, 0.5252], ["O", "2i", 0.1983, 0.7873, 0.1106], ["O", "2i", 0.2091, 0.0161, 0.7437], ["O", "2i", 0.2925, 0.6049, 0.7399], ["O", "2i", 0.306, 0.6372, 0.3768], ["O", "2i", 0.364, 0.2906, 0.6456], ["O", "2i", 0.4138, 0.3757, 0.1863], ["O", "2i", 0.4445, 0.2244, 0.9523]], "relaxed_in": "r²SCAN+U (U = 2.4 eV on Ni)", "starting_structure": "a measured one from the Crystallography Open Database"}, "values": {"neel_temperature_K": null, "mean_field_temperature_K": null, "curie_weiss_temperature_K": -44, "model_keeps_the_order": false, "magnon_bandwidth_meV": null, "mean_spins_with_what_they_induce_μB": {"Ni1": 2.0, "Ni2": 2.0, "Ni3": 2.0, "Ni4": 2.0}, "chief_couplings": [{"pair": "Ni2–Ni4", "distance_Å": 3.12, "neighbours": 2, "spins": "parallel", "J_meV": 0.92}, {"pair": "Ni2–Ni4", "distance_Å": 5.68, "neighbours": 2, "spins": "opposed", "J_meV": -0.3}, {"pair": "Ni4–Ni4", "distance_Å": 3.33, "neighbours": 1, "spins": "opposed", "J_meV": -3.16}, {"pair": "Ni1–Ni4", "distance_Å": 3.62, "neighbours": 2, "spins": "opposed", "J_meV": -2.12}, {"pair": "Ni1–Ni4", "distance_Å": 5.08, "neighbours": 2, "spins": "parallel", "J_meV": -0.68}, {"pair": "Ni3–Ni4", "distance_Å": 3.65, "neighbours": 1, "spins": "parallel", "J_meV": -0.93}, {"pair": "Ni3–Ni4", "distance_Å": 3.95, "neighbours": 1, "spins": "opposed", "J_meV": -2.8}, {"pair": "Ni3–Ni4", "distance_Å": 4.86, "neighbours": 1, "spins": "opposed", "J_meV": 1.06}, {"pair": "Ni3–Ni4", "distance_Å": 4.88, "neighbours": 1, "spins": "opposed", "J_meV": -1.39}, {"pair": "Ni2–Ni3", "distance_Å": 3.73, "neighbours": 2, "spins": "opposed", "J_meV": -4.89}, {"pair": "Ni1–Ni3", "distance_Å": 3.85, "neighbours": 2, "spins": "opposed", "J_meV": -2.57}, {"pair": "Ni1–Ni3", "distance_Å": 5.9, "neighbours": 2, "spins": "parallel", "J_meV": -0.85}, {"pair": "Ni1–Ni2", "distance_Å": 5.89, "neighbours": 2, "spins": "parallel", "J_meV": -0.88}]}, "measured": ["The measured magnetic order is antiferromagnetic, at 2 K, by neutron diffraction, on a powder (Taddei et al., arXiv:1910.08175, 2019).", "The measured Weiss temperature is −85 K, from a fit above 100 K, by magnetic susceptibility (Taddei et al., arXiv:1910.08175, 2019).", "A real order can be non-collinear, or repeat over a longer distance than any of the few arrangements that are calculated.", "A measured Weiss temperature is the intercept of a fit, and depends on the range that is fitted and on the crystal field as well as on the exchange.", "Measured: Curie-Weiss temperature -85 K (from a fit above 100 K, by magnetic susceptibility)."], "ground_state": {"method": "r²SCAN+U", "program": "dft", "energy_above_hull_meV_per_atom": 0, "magnetic_order": "antiferromagnetic", "kind_of_order_is_decided_in_this_method": false}, "notes_on_the_results": {"notes": ["They are fitted to E = −Σ J e·e over pairs of unit vectors, so a positive J favours parallel spins. There are 16 couplings, out to 5.9 Å, which take in those of longer bonds. Of the couplings, 3 are too small to tell from none, and taken as none. The fit misses the energies by 0.18 meV per spin, where those energies span 9.7 meV per spin. So large a misfit could hide weak couplings that matter, so the results are rough.", "All of one atom's couplings add up to: Ni1 +4.56, Ni2 +10.5, Ni3 +8.80, Ni4 +8.02 meV. In such a sum each counts as positive where it favours this order. In the model, parallel spins lie 9.7 meV per spin above this order, with the structure held.", "Cooled in UppASD, the model ends in a spiral or canted state, 0.42 meV per spin below this order. That gain is 9.4% of the cooled state's energy. In that state the Ni3–Ni4 pairs at 4.86 Å that are opposed in this order have a mean cosine of +0.52, and the Ni1–Ni3 pairs at 5.90 Å that are parallel in this order have a mean cosine of −0.68.", "In a classical Monte Carlo (UppASD) the cooled state orders at 12 K, against 37 K in mean field. Since that state isn't the collinear order that was calculated, neither of its temperatures is given as a value.", "The remaining notes are on the crystal's structure and ground state.", "The magnetic order is undecided, since the lowest states are too close to rank with confidence.", "In rougher runs, whose k-points may differ, another magnetic order lies only 1.2 meV per Ni above the one that is given, and has a gap in r²SCAN+U that is about 0.3 eV narrower."]}, "run_times": {"this_property": ["r²SCAN+U single point, 22 runs (spin-polarised): from 22 s to 58 s (both of those: 36 atoms, 3×3×3 k-mesh) on 16 vCPUs, summing to 13 min.", "UppASD, classical Heisenberg Monte Carlo temperature scan with the model's ground state (12 spins and 50 couplings per cell, supercells of some thousands of spins): 16 s on 16 vCPUs (Intel Xeon).", "Together these used 3.4 vCPU-hours."]}}